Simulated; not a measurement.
{"formula": "Zn4MnSe5", "space_group": "Cm", "property": "lattice thermal conductivity", "of": {"temperature_K": 300}, "method": {"name": "the phonons' Boltzmann equation with three-phonon, four-phonon and isotope scattering but none by spins, and wave-like tunnelling between branches, on forces from r²SCAN", "program": "The DFT code, phono3py 4.13 and FourPhonon 1.3, with our own scripts for the force constants", "known_error": "In our test of r²SCAN near 300 K on 44 crystals that are bonded in three dimensions, it lay typically 13% above single crystals' measured values and 50% above polycrystals', and one in ten was off by a factor of 2. None of those was a metal or a magnet, or held hydrogen."}, "notes": ["The conductivity is a mean over directions, for the perfect lattice as it is at 0 K, whether or not that survives to this temperature.", "The force constants were fitted to the forces in 70 randomly displaced supercells, with Born charges found by perturbation theory with PBEsol+U, on the crystal as relaxed in that, with a U of 3.9 eV on Mn.", "The strongest bonds set the cubic forces' share, which says little of a loosely held atom.", "The carriers' medians are weighted by the heat that each mode carries, and that of the free path needn't be the product of the other two. These medians follow whichever modes still carry the heat, so more scattering can raise them.", "Branches are counted from the lowest at each wavevector.", "The phonons' mesh has 1,050 wavevectors, and a listed mode's share of the heat is that of all its equivalent wavevectors together. The modes nearest Γ also stand for the longer waves that the mesh misses, so their shares, and those of the lowest frequencies, depend on the mesh. The four-phonon rates are sampled at random, so the lifetime and share of a mode that is scattered mostly that way can be far off.", "Tunnelling between branches is in the conductivity, and is left out of the shares of the heat and of the medians.", "The crystal is taken as perfectly ordered, and any mixing of its elements on one kind of site, as in a solid solution, would usually lower the conductivity, and greatly if their masses differ widely.", "An element's sites are numbered in the order in which the structure lists them.", "The heat capacity and the diffusivity too are the vibrations' alone.", "Wavevectors q are in the reciprocal axes of the conventional cell.", "The remaining notes are on the crystal's structure and ground state.", "r²SCAN can choose the wrong magnetic order, or give one to a crystal that really has none."], "caution": "The crystal's structure or ground state is in some doubt; see the notes after the results.", "structure": {"cell": {"a": 13.385, "b": 4.019, "c": 9.894, "beta": 119.38}, "sites": [["Zn", "2a", 0, 0, 0], ["Zn", "2a", 0.1997, 0, 0.796], ["Zn", "2a", 0.4029, 0, 0.6061], ["Zn", "2a", 0.6043, 0, 0.4028], ["Mn", "2a", 0.8019, 0, 0.2009], ["Se", "2a", 0.0069, 0, 0.2525], ["Se", "2a", 0.1967, 0, 0.0423], ["Se", "2a", 0.4002, 0, 0.8525], ["Se", "2a", 0.6002, 0, 0.6486], ["Se", "2a", 0.8041, 0, 0.4582]], "relaxed_in": "r²SCAN", "starting_structure": "a calculated one from the Materials Project"}, "values": {"conductivity_W_per_m_K": 12, "conductivity_by_axis_W_per_m_K": {"a": 12, "b": 13, "c": 12}, "principal_conductivities_W_per_m_K": [12, 12, 13], "isotopically_pure_conductivity_W_per_m_K": 13, "conductivity_in_100_nm_grains_W_per_m_K": 5.7, "conductivity_by_axis_within_one_100_nm_grain_W_per_m_K": {"a": 5.5, "b": 6.3, "c": 5.5}, "frequency_below_which_heat_is_carried_in_100_nm_grains_cm-1": {"50%": 60, "90%": 125}, "percent_of_heat_by_the_lowest_three_branches_in_100_nm_grains": 48, "lattice_thermal_diffusivity_mm2_per_s": 7.4, "isochoric_heat_capacity_MJ_per_m3_K": 1.7, "heat_carriers": {"median_free_path_nm": 170, "median_speed_km_per_s": 2.3, "median_lifetime_ps": 62, "percent_of_heat_capacity_that_carries_half_the_heat": 1.0}, "frequency_below_which_heat_is_carried_cm-1": {"50%": 38, "90%": 97}, "percent_of_heat_by_frequency_cm-1": {"0 to 20": 12, "20 to 40": 41, "40 to 60": 19, "60 to 80": 11, "80 to 100": 8, "100 to 120": 4, "120 to 140": 1, "over 140": 4}, "percent_of_heat_by_branch": {"1": 27, "2": 22, "3": 22, "4": 3, "5": 2, "6": 2, "7 to 30": 23}, "modes_that_carry_the_most_heat": [{"branch": 3, "at": "q = (1/5, 1/15, −1/7)", "equivalent_wavevectors": 4, "frequency_cm-1": 32, "speed_km_per_s": 4.0, "lifetime_ps": 180, "percent_of_heat": 2.5}, {"branch": 3, "at": "q = (0, 1/15, 0)", "equivalent_wavevectors": 2, "frequency_cm-1": 24, "speed_km_per_s": 4.3, "lifetime_ps": 200, "percent_of_heat": 2.0}, {"branch": 3, "at": "q = (1/5, 0, −1/7)", "equivalent_wavevectors": 2, "frequency_cm-1": 26, "speed_km_per_s": 4.4, "lifetime_ps": 210, "percent_of_heat": 2.0}, {"branch": 3, "at": "q = (0, 0, 1/7)", "equivalent_wavevectors": 2, "frequency_cm-1": 24, "speed_km_per_s": 4.4, "lifetime_ps": 200, "percent_of_heat": 2.0}, {"branch": 3, "at": "q = (1/5, 1/15, 0)", "equivalent_wavevectors": 4, "frequency_cm-1": 35, "speed_km_per_s": 4.4, "lifetime_ps": 120, "percent_of_heat": 1.9}, {"branch": 3, "at": "q = (1/5, 0, 0)", "equivalent_wavevectors": 2, "frequency_cm-1": 26, "speed_km_per_s": 4.6, "lifetime_ps": 180, "percent_of_heat": 1.9}, {"branch": 3, "at": "q = (0, 1/15, 1/7)", "equivalent_wavevectors": 4, "frequency_cm-1": 35, "speed_km_per_s": 4.5, "lifetime_ps": 100, "percent_of_heat": 1.7}, {"branch": 2, "at": "q = (1/5, 0, 0)", "equivalent_wavevectors": 2, "frequency_cm-1": 12, "speed_km_per_s": 2.2, "lifetime_ps": 460, "percent_of_heat": 1.1}], "heat_capacity_weighted_anharmonic_linewidth_percent_of_frequency": 1.0, "cubic_forces_at_classical_thermal_displacements_percent_of_harmonic": 22, "four_phonon_percent_of_heat_carrying_phonons_scattering": 17, "tunnelling_percent_of_conductivity": 1}, "ground_state": {"method": "r²SCAN", "program": "dft", "energy_above_hull_meV_per_atom": 7, "magnetic_order": "antiferromagnetic"}, "notes_on_the_results": {"notes": ["The direction of the lowest principal value lies 24° from the normal to a and b.", "The forces are those of the antiferromagnetic state that was calculated, at 0 K. Its spins then have less symmetry than the crystal, so the fit averages the force constants over their domains, and misses the harmonic forces by 0.7%. Heat that the spins carry is left out, and so is their scattering of phonons. That scattering would lower the lattice's part, above all where the spins are disordered. In our test at 300 K, MnF₂, MnO and MnTe, and NiO and Fe₂O₃ with a U, came out at 0.7 to 1.4 times their measured conductivities, but Cr₂O₃ at 3.4 times.", "The conductivity would be 22% higher without four-phonon scattering, and 1% lower in the relaxation-time approximation.", "Our own correction for the longest sound waves, which phono3py's mesh samples poorly, gives 11% of the conductivity.", "The grains' walls are taken to scatter every phonon. The conductivity in grains includes 0.18 W/(m K) of tunnelling, which was calculated again with the walls' scattering added to the modes' widths. The values by axis within one grain include tunnelling.", "By the fitted force constants, the lowest optical mode at Γ is 58 cm⁻¹, moving the atoms mostly along b, with 51% of its kinetic energy on Se (33% on Se2), 26% on Mn and 23% on Zn (12% on Zn4); and the lowest mode of the waves that double the cell, at q = (0, 0, 1/2), is 39 cm⁻¹, moving the atoms mostly along b, with 50% of its kinetic energy on Se (18% on Se4 and 15% on Se5) and 48% on Zn (18% on Zn2 and 16% on Zn3). Under 40 cm⁻¹ the fit can be off by tens of cm⁻¹, and can hide a weak instability. A mode can be low because its atoms are heavy, so these shares needn't show which atom is held most loosely.", "A separate calculation of its harmonic spectrum, by frozen waves, found no imaginary mode at its own wavevectors.", "The remaining notes are on the crystal's structure and ground state.", "Without a U, the gap in r²SCAN of a compound with moments on an open d shell can be several times too narrow."]}, "run_times": {"this_property": ["Drawing of randomly displaced supercells: 2 s on 4 vCPUs (AMD EPYC).", "r²SCAN single point, 74 runs (spin-polarised): from 20 s (60 atoms, 4 k-points) to 2.5 min (100 atoms, 12 k-points) on 16 vCPUs (AMD EPYC), summing to 72 min.", "PBEsol+U single point, 2 runs (20 atoms, spin-polarised): 22 s (36 k-points) and 53 s (96 k-points) on 16 vCPUs (AMD EPYC).", "PBEsol+U relaxation (20 atoms, 36 k-points, spin-polarised, 4 steps): 24 s on 16 vCPUs (AMD EPYC).", "PBEsol+U single point with band energies, 2 runs (20 atoms, 96 k-points, spin-polarised): 33 s (bands at 7 k-points) and 68 s (bands at 92 k-points) on 16 vCPUs (AMD EPYC).", "PBEsol+U DFPT permittivity and Born charges with their ground state (20 atoms, 60 k-points, 120-point k-mesh for the density and further k-points of its own for the field's response, spin-polarised): 6.8 min on 32 vCPUs (AMD EPYC).", "phono3py and FourPhonon, phonon Boltzmann transport with three-phonon scattering and randomly sampled four-phonon processes, after a fit of force constants to given forces (10 atoms, 1,050 three-phonon q-points): 9.5 min on 16 vCPUs (AMD EPYC).", "Together these used 26 vCPU-hours."]}}